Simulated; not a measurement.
{"formula": "V2O3(SeO3)2", "space_group": "P2_1/c", "property": "effective masses", "method": {"name": "r²SCAN+rVV10 without spin–orbit coupling or phonons, as the bare bands' conductivity masses, averaged over each edge's carriers at 300 K", "program": "The DFT code and BoltzTraP2 26.3.1"}, "notes": ["A carrier's mass is the harmonic mean over directions.", "The distance to the next band is the least at one k-point, among the states within 0.1 eV of the edge.", "A density-of-states mass gives the effective density of states at 300 K, and can lie under the conductivity mass where a band isn't parabolic.", "The remaining notes are on the crystal's structure and ground state.", "In our tests on thirteen oxides of pentavalent V, the gap in r²SCAN was from 13% narrower than the measured one to 30% wider, and more often wider."], "caution": "Some of these results are doubtful; see the notes after them.", "values": {"electron_mass_mₑ": 6.0, "electron_masses_by_direction_mₑ": {"at 17° from [101]": 3.1, "along b": 9.3, "at 19° from [10−1]": 15}, "electron_mass_within_layers_mₑ": 4.6, "electron_density_of_states_mass_mₑ": 5.3, "effective_density_of_conduction_states_at_300_K_per_cm3": 3.1e+20, "conduction_bottom_at": "Γ", "distance_to_the_next_conduction_band_eV": 0.0, "hole_mass_mₑ": 4.1, "hole_masses_by_direction_mₑ": {"at 7° from the normal to the ab plane": 2.4, "along b": 4.9, "at 7° from a": 10}, "hole_mass_within_layers_mₑ": 3.8, "hole_density_of_states_mass_mₑ": 4.0, "effective_density_of_valence_states_at_300_K_per_cm3": 2e+20, "valence_top_at": "Γ", "distance_to_the_next_valence_band_eV": 0.01}, "structure": {"cell": {"a": 7.046, "b": 7.008, "c": 13.91, "beta": 101.2}, "sites": [["V", "4e", 0.0385, 0.1688, 0.4253], ["V", "4e", 0.388, 0.1286, 0.6313], ["Se", "4e", 0.0435, 0.72, 0.3581], ["Se", "4e", 0.4016, 0.6787, 0.6266], ["O", "4e", 0.0643, 0.537, 0.8412], ["O", "4e", 0.0918, 0.6967, 0.4829], ["O", "4e", 0.1708, 0.1707, 0.8932], ["O", "4e", 0.1864, 0.0618, 0.5305], ["O", "4e", 0.2023, 0.7355, 0.1656], ["O", "4e", 0.2025, 0.1924, 0.1654], ["O", "4e", 0.4672, 0.0974, 0.766], ["O", "4e", 0.4717, 0.7281, 0.4073], ["O", "4e", 0.4924, 0.1029, 0.3867]], "relaxed_in": "r²SCAN+rVV10", "starting_structure": "a calculated one from the Materials Project"}, "ground_state": {"method": "r²SCAN+rVV10", "program": "dft", "energy_above_hull_meV_per_atom": 0, "magnetic_order": "none"}, "notes_on_the_results": {"notes": ["The remaining notes are on the crystal's structure and ground state.", "Learned potentials relaxed some other structures of this formula and put them higher, and DFT didn't calculate them, so one may still be lower."], "on_the_method": {"known_error": "We have no test on bands as narrow as its electrons' and holes', whose masses depend strongly on the functional, and whose real carriers often hop as small polarons."}}, "run_times": {"this_property": ["r²SCAN+rVV10 single point with band energies, 6 runs (52 atoms, 18 k-points): from 22 s (bands at 30 k-points) to 3.7 min (bands at 320 k-points) on 16 vCPUs (AMD EPYC), summing to 11 min.", "BoltzTraP2, band interpolation and Boltzmann transport (52 atoms, 14 bands, 386 irreducible k-points): 18 s on 4 vCPUs (AMD EPYC).", "Together these used 2.9 vCPU-hours."]}}